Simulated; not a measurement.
{"subject": "a clean grain boundary", "material": "Zr (hcp)", "boundary": "(10-13)[1-210] symmetric tilt boundary", "method": "Plane-wave PAW DFT in our DFT code, at 0 K, without vibrations or spin–orbit coupling. The cell is a periodic bicrystal of 36 atoms, with two equivalent boundaries about 13 Å apart. r²SCAN relaxed its atoms (to 0.01 eV/Å, from a shaken start in place of the program's test for saddles) and its third vector, with the other two held at r²SCAN's bulk lattice. The boundary's energy is the bicrystal's excess over the perfect crystal, on the same k-points in the plane. The work of separation is the energy to part one boundary into two faces in the same repeat, so it has no plastic work and no larger reconstruction. The faces are as the cut leaves them, and may keep part of the boundary. r²SCAN relaxed the faces on a coarser mesh, and their energy is on the bicrystal's. The values in PBEsol and RPBE are single points on r²SCAN's structures, scaled evenly to each method's own bulk volume. The bicrystal's mesh has 112 k-points, a Gaussian smearing of 0.15 eV is extrapolated to none, and the smooth cutoff's middle is 450 eV in r²SCAN, 450 eV in PBEsol and 450 eV in RPBE. The search for lower electronic states was on for these energies.", "search": "Potentials only proposed the structures. 4,246 trials, many with annealing, varied the grains' slide and the boundary's number of atoms, in repeats of up to 3 coincidence cells. Most ran on the learned potential NEP89, and the learned potential PET-MAD ranked the best. The first two searches, which were independent, ended on the same energy. r²SCAN relaxed 6 candidates, and this is the lowest that ended soundly, or the simplest within 0.003 J/m² plus 0.7% of it. The cut is the weakest that the potential found among 17 flat and wavy ones, with the two weakest compared in r²SCAN.", "lab_check": "This sort missed its lab check, of clean boundaries in metals. The median of three of our higher-energy boundaries stood for a polycrystal. The energies were measured hot, and ours are at 0 K. Works of separation are unchecked.", "our_tests": "These are of samples from all our crystals. Of 62 boundaries searched again, about three times as long and from other seeds, 4 fell by 3 to 5% in energy and no other by over 1%. In 30, grains 1.7 times as thick changed the energy by 1.3% on average (at most 6.5%), and the excess volume by 0.03 Å (10% of its mean). Relaxing 13 again, with no symmetry and the program's own tolerances and test for saddles, left 12 within 0.5%, while one grain of the other transformed. On six, VASP's r²SCAN was within 3% of our DFT code's in the work of separation, and in the energy within 4%, or 0.003 J/m² for a twin of 0.02.", "doubts": ["In our r²SCAN single points the ω phase lies about 15 meV an atom below hcp, so an ω-like core would be favoured.", "Some of these results are doubtful; see the notes after them."], "geometry": {"relation": "The upper grain is the lower one turned by 180° about the boundary's normal.", "disorientation_deg": 63, "lower_grain's_directions": {"x": "[1-210]", "y": "[30-3-2]"}, "r²SCAN_lattice_constants_A": [3.245, 3.245, 5.154], "in_series": ["symmetric tilt about [1-210], at 63° (the tilt angle, which is 0° on (0001))", "twins by 180° about the boundary's normal"]}, "boundary_energy_J_m2": {"r²SCAN": 0.324, "PBEsol": 0.251, "RPBE": 0.284}, "work_of_separation_J_m2": {"r²SCAN": 3.41, "PBEsol": 3.6, "RPBE": 2.99}, "agreement": "The methods agree on the sign of the boundary's energy, and span 23% of r²SCAN's value. The methods agree on the sign of the work of separation, and span 18% of r²SCAN's value.", "r²SCAN_plain_faces": {"about": "r²SCAN relaxed the perfect crystal's slab, 14 Å thick or more and in its smallest repeat, at the flat cut on this plane that the potential found weakest. Where the grains' planes differ, it's the mean of their two slabs. The work to those faces is the work of that cleaving less the boundary's energy.", "work_of_cleaving_the_perfect_crystal_J_m2": 3.74, "work_of_separation_to_those_faces_J_m2": 3.41}, "r²SCAN_form": {"about": "A bond joins atoms within 3.9 Å. An atom is disturbed if its nearest shells, of twelve or more atoms, lie, as a root mean square, over a tenth of the shortest bond from their places in either grain. A hole's radius is the distance from its middle to the nearest nucleus. Counts are for one boundary.", "excess_volume_A3_per_A2": 0.0, "repeat_in_coincidence_cells": 1, "repeat's_area_A2": 32.1, "the_boundary's_plane_is": "a glide plane", "disturbed_atoms_per_nm2": 18.7, "net_bonds_missing_per_nm2": -3.1, "bonds_cut_in_separation_per_nm2": 43.7, "shortest_distances_A": {"bicrystal": {"Zr–Zr": 2.96}, "bulk": {"Zr–Zr": 3.19}}, "roomiest_hole's_radius_A": {"bicrystal": 2.25, "bulk": 2.27}}, "r²SCAN_sites": {"about": "The 6 most disturbed of the boundary's unlike sites, and then the bulk's.", "columns": ["element", "height_over_the_boundary_A", "in_each_repeat", "bonds", "shortest_bond_A", "mean_bond_A", "voronoi_volume_A3"], "rows": [["Zr", 0.04, 2, 12, 2.96, 3.25, 23.5], ["Zr", 1.57, 2, 13, 3.13, 3.31, 24.2], ["Zr", 1.41, 2, 12, 2.96, 3.23, 23.2], ["Zr", 2.81, 2, 12, 3.07, 3.22, 23.5], ["Zr", 3.07, 2, 12, 3.13, 3.21, 23.5], ["Zr", 4.29, 2, 12, 3.13, 3.21, 23.4], ["Zr", "bulk", null, 12, 3.19, 3.22, 23.5]]}, "r²SCAN_other_forms": [{"repeat_in_coincidence_cells": 1, "boundary_energy_J_m2": 0.324, "excess_volume_A3_per_A2": 0.02}], "r²SCAN_structure": {"about": "The relaxed bicrystal, in Cartesian Å. One boundary lies at z = 13.19, and the other at about 0.", "cell": [[3.245, 0.0, 0.0], [1.623, 9.882, 0.0], [0.0, 0.0, 26.389]], "atoms": ["Zr 4.12 8.82 0.04", "Zr 3.65 6.25 1.41", "Zr 3.46 1.64 1.57", "Zr 2.18 8.66 2.81", "Zr 2.01 4.07 3.07", "Zr 1.98 1.15 4.29", "Zr 3.70 6.49 4.52", "Zr 3.64 3.56 5.75", "Zr 1.99 8.87 5.98", "Zr 2.07 5.95 7.22", "Zr 2.04 1.38 7.44", "Zr 3.60 8.33 8.67", "Zr 3.70 3.79 8.91", "Zr 0.42 0.87 10.13", "Zr 1.87 6.16 10.38", "Zr 2.22 3.30 11.63", "Zr 3.65 8.58 11.79", "Zr 3.18 6.00 13.16", "Zr 0.74 1.06 13.23", "Zr 1.22 3.64 14.60", "Zr 1.41 8.24 14.76", "Zr 2.68 1.22 16.01", "Zr 2.85 5.81 16.26", "Zr 2.89 8.73 17.48", "Zr 1.17 3.39 17.72", "Zr 1.23 6.32 18.95", "Zr 2.88 1.01 19.17", "Zr 2.80 3.93 20.41", "Zr 2.83 8.50 20.64", "Zr 1.26 1.55 21.86", "Zr 1.17 6.10 22.10", "Zr 4.45 9.01 23.32", "Zr 2.99 3.72 23.58", "Zr 2.65 6.58 24.82", "Zr 1.22 1.30 24.98", "Zr 1.69 3.88 26.35"]}, "notes_on_the_results": {"doubts": ["With all its atoms free, the cleaved cell's thin grains or its second boundary changed, and r²SCAN's work of separation was 3.16 J/m². So the half of it around that boundary was held, which can leave the work a few per cent high.", "In r²SCAN and RPBE the cleaved cell is spin-polarised."]}, "run_times": ["search for the boundary's low forms, on the learned potential NEP89 (in LAMMPS) and the learned potential PET-MAD, 2 runs: 347 to 380 s each on 16 vCPUs (Intel Xeon).", "r²SCAN relaxation of the bulk, in our DFT code (2 atoms): 30 s on 16 vCPUs (AMD EPYC).", "r²SCAN relaxation of one form of the boundary, with single points of it and of the perfect crystal, in our DFT code, 6 runs (36 atoms): 189 to 458 s each on 16 vCPUs (AMD EPYC, Intel Xeon).", "r²SCAN single points of the bicrystal and the perfect crystal, in our DFT code, 2 runs (36 atoms): 516 to 568 s each on 16 vCPUs (AMD EPYC).", "search for the weakest cut, on the learned potential PET-MAD, 2 runs (36 atoms): 39 to 63 s each on 16 vCPUs (AMD EPYC).", "r²SCAN relaxation and single point of the cleaved cell, in our DFT code, 4 runs (36 atoms): 2,476 to 12,573 s each on 16 vCPUs (AMD EPYC, Intel Xeon).", "PBEsol relaxation of the bulk, in our DFT code (2 atoms): 18 s on 16 vCPUs (AMD EPYC).", "PBEsol single points of the bicrystal and the perfect crystal, in our DFT code (18 atoms): 229 s on 16 vCPUs (AMD EPYC).", "PBEsol single point of the cleaved cell, in our DFT code (36 atoms): 247 s on 16 vCPUs (AMD EPYC).", "RPBE relaxation of the bulk, in our DFT code (2 atoms): 19 s on 16 vCPUs (AMD EPYC).", "RPBE single points of the bicrystal and the perfect crystal, in our DFT code (36 atoms): 244 s on 16 vCPUs (Intel Xeon).", "RPBE single point of the cleaved cell, in our DFT code (36 atoms): 845 s on 16 vCPUs (AMD EPYC).", "search for the perfect crystal's weakest flat cut, on the learned potential PET-MAD (20 atoms): 23 s on 8 vCPUs (AMD EPYC).", "r²SCAN relaxation and single point of the cleaved cell, in our DFT code (20 atoms): 5,197 s on 8 vCPUs (Intel Xeon)."]}